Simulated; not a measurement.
{"formula": "TiRhSi", "space_group": "P2_1/m", "property": "optical response and colour of a metal", "method": {"name": "r²SCAN", "program": "dft", "known_error": "In our tests on 21 metals, its reflectance near 633 nm missed the measured one by 4 percentage points in the median, but by 19 to 28 in copper, TiN and AuAl₂, and in an earlier test by 38 in VN."}, "notes": ["The spectrum is that of independent particles, without local fields or spin–orbit coupling. The free electrons' damping isn't calculated, but taken as 0.1 eV. The transitions between bands are smeared by 0.1 eV, and their lifetimes, which would smooth peaks and dips, are left out.", "A reflectance is a flat surface's at normal incidence, and the colour is that of its mirror reflection in daylight. They and ε are means over polarisations. The film is free-standing and has that mean ε, and the sunlight is AM1.5G. The sphere is far smaller than the wavelength, and a value for a range is a mean over photon energy.", "The lowest plasmon is taken as the first energy at which ε₁ rises through zero with an ε₂ under 2, or under 5 if that zero is sharp. The strongest peak of energy loss can lie far higher. Over 8 eV ε₁ often grazes zero, so the plasmon can be many eV wide, and another zero could have counted. Its energy hasn't been tested against measurement."], "caution": "The crystal's structure or ground state is in some doubt; see the notes after the results.", "structure": {"cell": {"a": 6.413, "b": 3.649, "c": 11.002, "beta": 90.78}, "sites": [["Ti", "2e", 0.0137, 0.25, 0.2079], ["Ti", "2e", 0.5306, 0.25, 0.1153], ["Ti", "2e", 0.6534, 0.25, 0.4218], ["Rh", "2e", 0.0191, 0.25, 0.5957], ["Rh", "2e", 0.1492, 0.25, 0.9559], ["Rh", "2e", 0.6418, 0.25, 0.7056], ["Si", "2e", 0.236, 0.25, 0.4157], ["Si", "2e", 0.2783, 0.25, 0.7513], ["Si", "2e", 0.7638, 0.25, 0.9149]], "relaxed_in": "r²SCAN", "starting_structure": "a calculated one from the Alexandria database"}, "values": {"unscreened_plasma_energy_of_free_electrons_eV": 2.69, "least_unscreened_plasma_energy_over_polarisations_eV": 1.41, "polarisation_of_plasmon_and_onset": "in the direction in which the crystal conducts best", "lowest_plasmon_eV": 20.37, "interband_onset_eV": null, "reflectance_percent": {"450 nm": 53, "550 nm": 57, "633 nm": 57, "650 nm": 57}, "permittivity_at_633_nm": {"ε1": 2.5, "ε2": 27}, "interband_ε2": {"0.5 eV": 49, "0.75 eV": 35, "1 eV": 28, "1.25 eV": 27, "1.5 eV": 31, "2 eV": 26, "3 eV": 15, "5 eV": 9.0}, "colour_CIELAB": {"L*": 80, "a*": -1, "b*": 3, "C*": 4}, "sunlight_absorbed_by_an_opaque_piece_percent": 43, "daylight_through_a_10_nm_film_percent": 18, "width_of_hyperbolic_range_eV": 0.0, "absorption_of_a_small_sphere_in_water_um2_per_um3": {"400 to 700 nm": 13, "700 to 1350 nm": 3.9}, "mean_interband_ε2_from_800_to_2500_nm": 32}, "ground_state": {"method": "r²SCAN", "program": "dft", "energy_above_hull_meV_per_atom": 15, "magnetic_order": "none"}, "notes_on_the_results": {"notes": ["The free electrons' plasma energy is 2.69 eV (4.1 along b, 1.8 at 30° from a and 1.4 at 31° from c). The plasmon is given for light polarised in the direction in which the crystal conducts best. That polarisation's ε₁ first rises through zero at 1.02 eV, but with an ε₂ of 27 that is too damped to count as a plasmon. The lowest zero that is sharp, or has little loss, is the plasmon at 20.37 eV.", "Up to 8 eV, the mean ε₂ of the transitions between bands has a local peak of 33 at 1.6 eV. For light polarised in the direction in which the crystal conducts best, the ε₂ of the transitions between bands is already over 1 at 0.3 eV, the lowest energy that is looked at, so no onset is given. A clear window, in which it stays under 1 just above the plasmon, is looked for only where the plasmon lies under 5 eV.", "At 633 nm, depending on the polarisation, the reflectance runs from 56 to 58%, a contrast of 3 points by the unrounded values.", "The absorption of a small sphere of it in water has no strong, clear peak between 0.5 and 5 eV, but rises to 53 μm² per μm³ by 5 eV. The sphere's plasmon needs ε₁ near −3.5 and a small ε₂.", "From 3.13 eV to 5.17 eV, ε₁ is negative for one polarisation and positive for another, and that is the widest of several such stretches. But to count as hyperbolic it has to be larger in size than ε₂ in both, and no such range is 0.05 eV wide. Within that stretch it comes nearest at 4.12 eV, where ε is −0.92 + 9.8i at 23° from c and 1.0 + 11i along b.", "The remaining notes are on the crystal's structure and ground state.", "The crystal lies 15 meV per atom above another structure of this formula, one from the Materials Project in space group Pnma."]}, "run_times": {"this_property": ["r²SCAN single point with independent-particle optics (18 atoms, 224 k-points, 56-point k-mesh for the optics, 242 bands, k·p interpolation between the k-points): 2.2 min on 16 vCPUs (Intel Xeon)."]}}